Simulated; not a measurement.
{"formula": "Na3Sc3RuO8", "space_group": "R-3m", "property": "orbital make-up of the electronic states", "method": {"name": "r²SCAN, with Löwdin's projections of the states", "program": "our DFT code", "known_error": "In our tests on 61 crystals, our DFT code and VASP agreed within 0.05 eV on a centre and 1 point on a share nine times in ten, but another choice of orbitals often changes a share by 10 to 60% of itself, and typically moves a centre by 0.1 eV, or by 0.3 for an early metal's d and 0.7 for a metal's p."}, "notes": ["Our DFT code projects the states on free atoms' orbitals, made orthogonal by Löwdin's method, and our own script averages over energy, so counts and shares are approximate.", "A shell's centre is the mean energy of the middle 80% of its filled states, over all its element's atoms, and its marks are the means around their 10% and 90% points. Its count includes its share of the bonds, so a formally empty shell has one too.", "What a shell has below the lowest energy that is counted, as in the 2s bands of N, O and F, is left out, so its count can be short.", "Energies are from the valence-band top, and states are counted down to −12 eV. A shell may have gaps between its marks, so its centre is a mean and needn't be a level. Weight in a distant band can pull a mark far out, and the centre too.", "The shares of the highest filled and the lowest empty state are means over any states that are degenerate with them. Those within 0.3 eV can differ, since a flatter band nearby can outweigh that state.", "The rest of the states lies in shells that aren't named, such as most elements' outer s, or in no orbital, as between the atoms. Most metals' empty p shells aren't projected on, so their neighbours' counts and shares take in part of that weight.", "The d shell of Sc is wide enough to take in part of the neighbours' states, so its weight in the filled states can be too high.", "The remaining notes are on the crystal's structure and ground state.", "r²SCAN can choose the wrong magnetic order, or give one to a crystal that really has none."], "caution": "The crystal's structure or ground state is in some doubt; see the notes after the results.", "structure": {"cell": {"a": 6.248, "c": 16.269}, "sites": [["Na", "9d", 0.5, 0, 0.5], ["Sc", "9e", 0.5, 0, 0], ["Ru", "3a", 0, 0, 0], ["O", "6c", 0, 0, 0.266], ["O", "18h", 0.1599, 0.8401, 0.0654]], "relaxed_in": "r²SCAN", "starting_structure": "a calculated one from the Alexandria database"}, "values": {"filled_shells": {"Sc 3d": {"electrons_per_atom": 1.2, "centre_eV": -4.36, "lower_mark_eV": -5.8, "upper_mark_eV": -3.1}, "Ru 4d": {"electrons_per_atom": 5.9, "centre_eV": -3.94, "lower_mark_eV": -6.4, "upper_mark_eV": -0.4}, "O 2p": {"electrons_per_atom": 5.0, "centre_eV": -3.92, "lower_mark_eV": -5.7, "upper_mark_eV": -2.5}}, "shares_within_0.3_eV_of_the_valence_band_top_percent": {"Ru 4d": 66, "O 2p": 29, "Sc 3d": 3, "the rest": 2}, "shares_within_0.3_eV_of_the_conduction_band_bottom_percent": {"Ru 4d": 70, "O 2p": 25, "Sc 3d": 3, "the rest": 3}, "shares_of_the_highest_filled_state_percent": {"Ru 4d": 64, "O 2p": 32, "Sc 3d": 2, "the rest": 2}, "shares_of_the_lowest_empty_state_percent": {"Ru 4d": 71, "O 2p": 21, "Sc 3d": 4, "the rest": 3}}, "ground_state": {"method": "r²SCAN", "program": "our DFT code", "energy_above_hull_meV_per_atom": 22, "magnetic_order": "antiferromagnetic"}, "notes_on_the_results": {"notes": ["The remaining notes are on the crystal's structure and ground state.", "In its magnetic order, a distortion strains the crystal by up to 0.4% and shifts atoms by up to 0.03 Å, which is averaged out in the structure that is given.", "Without a U, the gap in r²SCAN of a compound with moments on an open d shell can be several times too narrow.", "The ground state leaves out spin–orbit coupling, which is strong on Ru, and can change or remove the moments, and with them the order and any gap."]}, "run_times": {"this_property": ["Our DFT code, r²SCAN single point with density of states (30 atoms, 100 k-points, 567-point k-mesh for the density of states, spin-polarised): 2.1 min on 16 vCPUs (Intel Xeon)."]}}